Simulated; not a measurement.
{"formula": "Cs2Hg6S7", "space_group": "P4_2nm", "property": "an insulator's quasiparticle gap, with spin–orbit coupling", "method": {"name": "G₀W₀ with spin–orbit coupling, starting from the crystal as relaxed in r²SCAN+rVV10", "program": "dft", "run_in": "G₀W₀ with spin–orbit coupling", "as_run": ["G₀W₀ from r²SCAN, by the DFT code, on the structure that r²SCAN+rVV10 relaxed in the DFT code, with the screening's full dependence on frequency and without phonons. Each band edge is then moved as spin–orbit coupling moves it in r²SCAN."], "by_quantity": ["band gap, least direct gap: G₀W₀ from r²SCAN, plus r²SCAN's shift by spin–orbit coupling"], "in_general": "One step of many-body perturbation theory corrects the band edges, usually r²SCAN's. With elements beyond Ni, each then moves as spin–orbit coupling moves it in r²SCAN. Excitons and phonons are left out. On 23 heavy-atom crystals it missed measured gaps by 0.2 eV on average and 0.9 at worst, mostly too wide. Beyond those, CsF's was 0.8 too narrow. Copper's filled d levels make gaps about 1 eV too narrow, probably partly because our basis is incomplete. The DFT code calculates the quasiparticle levels, and r²SCAN's with and without the coupling. Our own scripts extrapolate the first in plane waves and k-points, interpolate them onto the crystal's denser bands, and add the coupling's effect.", "caveats": ["No parameter was fitted to measurement, but r²SCAN is G₀W₀'s usual start here because it came nearest to measured gaps in tests, which may have included this crystal."]}, "notes": ["G₀W₀ from r²SCAN, by the DFT code, on the structure that r²SCAN+rVV10 relaxed in the DFT code, with the screening's full dependence on frequency and without phonons. Each band edge is then moved as spin–orbit coupling moves it in r²SCAN."], "values": {"band_gap_by_G₀W₀_plus_r²SCAN's_shift_by_spin–orbit_coupling_in_eV": 1.72, "least_direct_gap_by_G₀W₀_plus_r²SCAN's_shift_by_spin–orbit_coupling_in_eV": 1.72, "excess_of_the_least_direct_gap_over_the_band_gap_by_G₀W₀_plus_r²SCAN's_shift_by_spin–orbit_coupling_in_eV": 0}, "structure": {"cell": {"a": 14.006, "c": 4.173}, "sites": [["Cs", "4c", 0.1694, 0.1694, 0], ["Hg", "4c", 0.4014, 0.4014, 0.1083], ["Hg", "8d", 0.0749, 0.652, 0.0085], ["S", "2a", 0, 0, 0.284], ["S", "4c", 0.3163, 0.3163, 0.5061], ["S", "8d", 0.0205, 0.3062, 0.5077]], "relaxed_in": "r²SCAN+rVV10", "starting_structure": "a measured one from the Crystallography Open Database"}, "notes_on_the_results": {"notes": ["Band gap in G₀W₀, with spin–orbit coupling: 1.72 eV, direct, at Γ. Without the coupling the band gap is 1.73 eV. The steps and the error that follow are of that gap.", "In r²SCAN without rVV10, G₀W₀'s two edge states lie 1.00 eV apart. With bare exact exchange in place of r²SCAN's exchange and correlation they would lie 6.5 eV apart, so screening takes back 4.8 eV. The quasiparticles' weights Z are 0.75 at the top and 0.78 at the bottom.", "Convergence: 10 k-points, with the screening and the empty bands cut off at 100 eV, give an unconverged 1.54 eV. Extrapolating the mesh, from 4 and 10 points, changes that by +0.06 eV. Extrapolating the basis, by runs with harder PAW files and cutoffs of up to 260 eV on a coarser mesh, and by a remainder that is fitted to higher cutoffs in small cells, changes it by +0.12 eV. The numerical error is about ±0.08 eV, mostly from the k-mesh."], "on_the_method": {"caveats": ["The numerical error is about ±0.08 eV, mostly from the k-mesh."], "uncertainty_of_the_calculation": {"band gap": "0.08 eV"}}}, "run_times": {"this_calculation": ["G₀W₀@r²SCAN quasiparticle energies with their ground state, 3 runs (30 atoms): from 1.8 min (2 k-points, 2,039 bands, 100 eV screening cutoff) to 2.5 min (2 k-points, 2,180 bands, 105 eV screening cutoff) on 16 vCPUs, summing to 6.5 min.", "G₀W₀@r²SCAN quasiparticle energies with their ground state, 3 runs (30 atoms): from 3.8 min (10 k-points, 2,039 bands, 100 eV screening cutoff) to 12 min (2 k-points, 7,973 bands, 260 eV screening cutoff) on 60 vCPUs (AMD EPYC), summing to 20 min.", "r²SCAN+rVV10 single point with band energies, 2 runs (30 atoms, 32 k-points): 23 s (bands at 1 k-point) and 26 s (bands at 4 k-points) on 16 vCPUs (Intel Xeon).", "r²SCAN single point (30 atoms, 12 k-points): 19 s on 4 vCPUs (AMD EPYC).", "r²SCAN single point (30 atoms, 81 k-points): 19 s on 16 vCPUs (AMD EPYC).", "r²SCAN single point with band energies (30 atoms, 32 k-points, bands at 45 k-points): 59 s on 16 vCPUs (AMD EPYC).", "r²SCAN single point with band energies, 2 runs (30 atoms, 32 k-points): 23 s (bands at 1 k-point) and 28 s (bands at 3 k-points) on 4 vCPUs (AMD EPYC).", "r²SCAN+SOC single point with band energies (30 atoms, 20 k-points, with a search for the band edges over many further k-points): 2.3 min on 16 vCPUs (AMD EPYC).", "Together these used 23 vCPU-hours."]}}